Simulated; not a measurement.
{"formula": "LaYbO3", "space_group": "Pnma", "property": "spontaneous polarisation and its reversal", "method": {"name": "the symmetry of the structure as r²SCAN relaxed it, within 0.03 Å", "program": "dft", "known_error": "A shallow polar well can be lost in this method, as that of SbSI, a real ferroelectric, was in our tests."}, "notes": ["The values leave out spin–orbit coupling.", "The remaining notes are on the crystal's structure and ground state.", "r²SCAN binds trivalent Yb too weakly, by about 0.6 eV for each Yb atom beyond its usual error, and divalent YbCl₂ by 0.4, in our tests against measurement. It also puts Yb's filled 4f levels too high, which narrows the gap of a compound of divalent Yb or closes it.", "Beside the open 4f shell of trivalent Ce, Eu or Yb, the gap in r²SCAN usually opens at the 4f levels, and was 4 to 8 times too narrow in our tests on five oxides.", "With spin–orbit coupling a gap in r²SCAN is usually too narrow, so it needn't be nearer the real one than the gap without.", "r²SCAN can choose the wrong magnetic order, or give one to a crystal that really has none."], "caution": "The crystal's structure or ground state is in some doubt; see the notes after the results.", "structure": {"cell": {"a": 6.015, "b": 8.406, "c": 5.835}, "sites": [["La", "4c", 0.0491, 0.25, 0.4845], ["Yb", "4a", 0, 0, 0], ["O", "4c", 0.4452, 0.25, 0.6225], ["O", "8d", 0.1975, 0.5658, 0.6966]], "relaxed_in": "r²SCAN", "starting_structure": "a calculated one from the Materials Project"}, "values": {"spontaneous_polarisation_μC_per_cm2": 0}, "ground_state": {"method": "r²SCAN", "program": "dft", "energy_above_hull_meV_per_atom": 0, "magnetic_order": "ferromagnetic", "kind_of_order_is_decided_in_this_method": false}, "notes_on_the_results": {"notes": ["The polar starting structure relaxes into one that isn't polar, and so has nothing to reverse.", "The remaining notes are on the crystal's structure and ground state.", "The crystal's relaxation began in space group Pna2_1 with 20 atoms in the primitive cell, and ended within 0.03 Å of the higher symmetry of space group Pnma.", "The magnetic order is undecided, since the lowest states are too close to rank with confidence.", "The gap depends on the order: in r²SCAN and on the same k-points, another state, with opposed spins and no net moment, has a gap that is 0.10 eV wider."]}}